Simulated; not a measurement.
{"material": "Os(0001) on Si-ended La₂SiO₅(010) (X1 oxyorthosilicate structure)", "family": "metal films on oxides and halides", "design": {"metal": "Os(0001)", "substrate": "La2SiO5(010):Si"}, "interface": "Os(0001) on Si-ended La₂SiO₅(010) (X1 oxyorthosilicate structure)", "metal_structure": "hcp", "model": "A clean film on a clean face, at 0 K. It is strained to a common cell with at least six of its atoms to a layer, and never to a smaller one or a multiple of that, even where the two lattices match, so it usually meets the face at many different sites. The work of adhesion is the work to part them, or twice the metal's surface energy if that is less. The contact angle follows from it by the Young–Dupré equation.", "method": "r²SCAN+rVV10 with PAW at 450 eV, in the DFT code. The learned potential PET-MAD searched for the face's reconstruction and the film's placing, and DFT relaxed the lowest that it found, with the ceramic's lower half held and the film's outer layers rigid. There is no dipole correction. Each material's crystal and surface energy, and an insulator's band edges, were calculated once beforehand, and aren't among this design's timed runs.", "check_against_measurements": {"summary": "The work of adhesion was compared with published wetting, mostly read at second hand (Harding 1970, Ogino 1973, Li 1992, Gladkikh 2015, and others). Nearly all is of liquid drops, whose works were divided by 0.78, the median ratio of the liquids' measured tensions to the calculated surface energies. On 46 pairs, changes were 0.73 J/m² off, against 0.84 for predicting none, but changes of substrate alone were no better than predicting none, and Fe, Co and Ni on silica came out about 1 J/m² too low. So the least change is supported only for a change of metal. A single contact angle, fitted to all pairs, does better, at 0.60. Pairs that reacted in the laboratory were left out, though some are allowed here, such as Ti on MgO. The angle was not scored, and the height and the barrier are unchecked. Three pairs that were found later, on Y₂O₃ and BaTiO₃, were missed by 0.4 to 0.6 J/m², and leave those figures nearly as they are. Only 16 of the listed crystals were compared, so the rest are unchecked, as are films of Sb, Bi and compounds.", "properties": {"work of adhesion": {"bar": "missed, with an error in a change of 0.73 J/m² where at most 0.45 was allowed, and 73% of signs right where 80% were needed", "least_change_taken_as_resolved": "0.8 J/m²"}}, "failed": {"a work of adhesion's change between two substrates": "an error in a change of 0.68 J/m², against a bar of 0.45 and 0.60 for predicting no change"}}, "warnings": ["This face's ending names its highest atoms, or an ionic crystal's highest cation, which needn't make up its whole outer plane."], "work_of_adhesion_J_per_m2": 1.14, "work_to_part_J_per_m2": 1.14, "work_to_part_before_sides_relax_J_per_m2": 1.47, "work_to_part_by_PET_MAD_J_per_m2": 0.7, "given_back_as_sides_relax_J_per_m2": {"film": 0.04, "ceramic": 0.3}, "contact_angle_degrees": 134, "metal_surface_energy_J_per_m2": 3.64, "ceramic_surface_energy_mean_of_both_faces_J_per_m2": 1.41, "first_layer_above_highest_ceramic_atom_angstrom": 2.07, "first_layer_to_nearest_ceramic_atom": {"Os–La": {"least_angstrom": 3.21, "mean_angstrom": 3.86, "film_atoms": 10, "film_atoms_near_the_least": 3, "near_means_within_angstrom": 0.35}, "Os–O": {"least_angstrom": 2.08, "mean_angstrom": 3.01, "film_atoms": 10, "film_atoms_near_the_least": 3, "near_means_within_angstrom": 0.35}, "Os–Si": {"least_angstrom": 3.21, "mean_angstrom": 3.94, "film_atoms": 10, "film_atoms_near_the_least": 5, "near_means_within_angstrom": 0.35}}, "in_the_top_angstrom_of_a_cell_of_the_bare_face": "4 O and 1 Si", "area_angstrom2": 61.9, "film_principal_strains": [-0.0138, -0.0275], "angle_as_laid_between_film_shortest_in_plane_bond_and_face_shortest_repeat_degrees": 19.3, "k_mesh": [4, 3, 1], "electron_barrier_with_HSE06_edges_eV": 2.51, "ceramic_HSE06_gap_on_its_mesh_eV": 6.28, "barrier_range_over_the_middle_atoms_eV": 0.53, "barrier_definition": "The bulk's HSE06 conduction edge, lined up on the electrostatic potential at the slab's middle atoms, less the slab's r²SCAN+rVV10 Fermi level. The range is the span of those atoms' line-ups. That span is between single sites of a thin, relaxed slab, and isn't the mean's error. In 173 test designs the innermost atoms alone moved the mean by at most about 0.25 eV.", "bulk_HSE06_and_r2SCAN_edges_seconds_on_16_CPUs": 377, "crystals": ["La₂SiO₅ is indexed in P21/c, with a = 9.288 Å, b = 7.463 Å, c = 7.031 Å, β = 108.5°, as DFT relaxed it. It started from the Materials Project's entry mp-5152, which PET-MAD relaxed first."], "structure_relaxed_by_PET_MAD": {"cell_angstrom": [[7.031, 0.0, 0.0], [-2.953, 8.806, 0.0], [0.0, 0.0, 33.833]], "elements": ["La", "O", "O", "La", "O", "O", "La", "O", "O", "La", "Si", "O", "O", "O", "O", "Si", "La", "O", "O", "La", "O", "O", "La", "O", "O", "La", "Si", "O", "O", "O", "O", "Si", "La", "O", "O", "La", "O", "O", "La", "O", "O", "La", "Si", "O", "O", "O", "O", "Si", "La", "O", "O", "La", "O", "O", "La", "O", "O", "La", "Si", "O", "O", "O", "O", "Si", "Os", "Os", "Os", "Os", "Os", "Os", "Os", "Os", "Os", "Os", "Os", "Os", "Os", "Os", "Os", "Os", "Os", "Os", "Os", "Os", "Os", "Os", "Os", "Os", "Os", "Os", "Os", "Os", "Os", "Os", "Os", "Os", "Os", "Os", "Os", "Os", "Os", "Os", "Os", "Os"], "positions_angstrom": [[0.23, 4.058, 5.5], [2.552, 3.244, 5.532], [-1.67, 5.214, 5.526], [2.354, 1.111, 5.811], [1.194, 8.275, 6.487], [0.144, 1.628, 5.527], [5.957, 1.136, 7.429], [1.504, 5.578, 7.096], [-0.82, 3.433, 7.473], [3.935, 4.529, 7.015], [1.456, 7.134, 7.601], [3.751, 1.999, 7.805], [1.385, 1.006, 8.055], [2.86, 7.541, 8.376], [0.318, 7.122, 8.813], [2.566, 1.809, 8.922], [0.106, 4.657, 9.191], [4.874, 5.478, 9.228], [2.184, 3.332, 9.354], [-1.948, 7.829, 9.542], [6.316, 0.836, 10.131], [2.873, 0.88, 10.206], [1.556, 7.848, 10.911], [-1.085, 3.371, 11.02], [1.389, 5.478, 11.103], [3.622, 4.504, 10.999], [6.129, 1.794, 11.424], [3.756, 7.014, 11.508], [-0.803, 7.628, 11.762], [4.873, 1.211, 12.289], [0.327, 1.808, 12.521], [-2.058, 7.032, 12.609], [0.474, 4.35, 12.992], [2.727, 3.421, 12.982], [5.174, 5.477, 13.043], [2.552, 1.035, 13.047], [1.099, 7.974, 14.01], [-2.361, 7.96, 13.883], [6.051, 1.138, 14.699], [1.826, 5.512, 14.833], [-0.759, 3.519, 14.819], [3.978, 4.25, 14.858], [1.498, 7.055, 15.269], [3.841, 1.799, 15.295], [1.379, 1.255, 15.257], [2.708, 7.796, 16.108], [0.31, 6.868, 16.394], [2.532, 1.762, 16.258], [0.248, 4.439, 16.935], [4.886, 5.268, 16.859], [2.452, 3.243, 16.881], [-1.909, 7.538, 16.26], [-0.587, 1.847, 17.232], [2.518, 0.636, 17.455], [1.963, 7.818, 18.63], [-0.873, 3.682, 19.038], [1.97, 5.569, 18.345], [3.75, 4.342, 18.792], [-0.588, 2.104, 18.823], [4.594, 8.091, 18.512], [-0.051, 8.615, 19.734], [5.42, 1.139, 19.615], [0.991, 1.775, 19.369], [1.665, 0.353, 18.889], [7.013, 8.806, 21.813], [4.478, 7.923, 21.856], [9.022, 7.033, 21.86], [5.035, 10.619, 21.809], [2.502, 9.738, 21.757], [5.557, 13.259, 21.863], [3.03, 12.401, 21.826], [7.532, 11.519, 21.857], [3.539, 14.988, 21.862], [1.027, 14.143, 21.854], [8.033, 10.005, 23.93], [5.511, 9.141, 23.936], [2.987, 8.265, 23.948], [6.024, 11.771, 23.963], [3.51, 10.89, 23.918], [6.546, 14.413, 23.997], [4.024, 13.536, 23.972], [1.52, 12.651, 23.966], [7.501, 7.377, 23.966], [2.033, 15.304, 23.989], [7.013, 8.841, 26.177], [4.496, 7.96, 26.177], [9.01, 7.08, 26.177], [5.016, 10.602, 26.177], [2.499, 9.721, 26.177], [5.537, 13.244, 26.177], [3.02, 12.363, 26.177], [7.534, 11.482, 26.177], [3.54, 15.005, 26.177], [1.023, 14.124, 26.177], [8.026, 10.015, 28.333], [5.508, 9.134, 28.333], [2.991, 8.254, 28.333], [6.029, 11.776, 28.333], [3.512, 10.896, 28.333], [6.549, 14.418, 28.333], [4.032, 13.537, 28.333], [1.515, 12.657, 28.333], [7.505, 7.373, 28.333], [2.035, 15.298, 28.333]]}, "structure_relaxed_by_DFT": {"cell_angstrom": [[7.031, 0.0, 0.0], [-2.953, 8.806, 0.0], [0.0, 0.0, 33.833]], "elements": ["La", "O", "O", "La", "O", "O", "La", "O", "O", "La", "Si", "O", "O", "O", "O", "Si", "La", "O", "O", "La", "O", "O", "La", "O", "O", "La", "Si", "O", "O", "O", "O", "Si", "La", "O", "O", "La", "O", "O", "La", "O", "O", "La", "Si", "O", "O", "O", "O", "Si", "La", "O", "O", "La", "O", "O", "La", "O", "O", "La", "Si", "O", "O", "O", "O", "Si", "Os", "Os", "Os", "Os", "Os", "Os", "Os", "Os", "Os", "Os", "Os", "Os", "Os", "Os", "Os", "Os", "Os", "Os", "Os", "Os", "Os", "Os", "Os", "Os", "Os", "Os", "Os", "Os", "Os", "Os", "Os", "Os", "Os", "Os", "Os", "Os", "Os", "Os", "Os", "Os"], "positions_angstrom": [[0.23, 4.058, 5.5], [2.552, 3.244, 5.532], [-1.67, 5.214, 5.526], [2.354, 1.111, 5.811], [1.194, 8.275, 6.487], [0.144, 1.628, 5.527], [5.957, 1.136, 7.429], [1.504, 5.578, 7.096], [-0.82, 3.433, 7.473], [3.935, 4.529, 7.015], [1.456, 7.134, 7.601], [3.751, 1.999, 7.805], [1.385, 1.006, 8.055], [2.86, 7.541, 8.376], [0.318, 7.122, 8.813], [2.566, 1.809, 8.922], [0.106, 4.657, 9.191], [4.874, 5.478, 9.228], [2.184, 3.332, 9.354], [-1.948, 7.829, 9.542], [6.316, 0.836, 10.131], [2.873, 0.88, 10.206], [1.556, 7.848, 10.911], [-1.085, 3.371, 11.02], [1.389, 5.478, 11.103], [3.622, 4.504, 10.999], [6.129, 1.794, 11.424], [3.756, 7.014, 11.508], [-0.803, 7.628, 11.762], [4.873, 1.211, 12.289], [0.327, 1.808, 12.521], [-2.058, 7.032, 12.609], [0.47, 4.341, 12.986], [2.731, 3.418, 12.961], [5.172, 5.479, 13.056], [2.547, 1.025, 13.05], [1.12, 7.954, 13.938], [-2.342, 7.976, 13.876], [6.048, 1.133, 14.685], [1.825, 5.49, 14.803], [-0.764, 3.518, 14.818], [3.973, 4.231, 14.86], [1.496, 7.042, 15.212], [3.834, 1.78, 15.295], [1.37, 1.242, 15.249], [2.702, 7.789, 16.056], [0.299, 6.872, 16.329], [2.52, 1.744, 16.255], [0.236, 4.443, 16.947], [4.907, 5.266, 16.827], [2.431, 3.228, 16.871], [-1.913, 7.525, 16.236], [-0.589, 1.85, 17.221], [2.509, 0.622, 17.457], [1.923, 7.812, 18.557], [-0.895, 3.647, 19.088], [1.939, 5.568, 18.268], [3.722, 4.347, 18.761], [-0.614, 2.076, 18.813], [4.563, 8.077, 18.474], [-0.079, 8.6, 19.721], [5.38, 1.111, 19.588], [0.949, 1.729, 19.399], [1.634, 0.325, 18.875], [7.016, 8.817, 21.791], [4.474, 7.924, 21.819], [9.03, 7.049, 21.814], [5.043, 10.63, 21.773], [2.493, 9.734, 21.737], [5.56, 13.273, 21.808], [3.027, 12.413, 21.766], [7.528, 11.526, 21.816], [3.544, 15.001, 21.825], [1.038, 14.153, 21.803], [8.034, 10.021, 23.9], [5.508, 9.147, 23.899], [2.992, 8.267, 23.912], [6.037, 11.781, 23.908], [3.512, 10.903, 23.878], [6.545, 14.426, 23.937], [4.029, 13.547, 23.907], [1.518, 12.654, 23.913], [7.509, 7.382, 23.926], [2.035, 15.31, 23.933], [7.019, 8.85, 26.09], [4.502, 7.97, 26.09], [9.016, 7.089, 26.09], [5.022, 10.612, 26.09], [2.505, 9.731, 26.09], [5.543, 13.253, 26.09], [3.026, 12.373, 26.09], [7.54, 11.492, 26.09], [3.546, 15.015, 26.09], [1.029, 14.134, 26.09], [8.032, 10.024, 28.246], [5.515, 9.144, 28.246], [2.997, 8.263, 28.246], [6.035, 11.786, 28.246], [3.518, 10.905, 28.246], [6.556, 14.428, 28.246], [4.038, 13.547, 28.246], [1.521, 12.666, 28.246], [7.511, 7.383, 28.246], [2.042, 15.308, 28.246]]}, "run_times": ["search of a film's placings with PET-MAD (104 atoms): 83 s on 16 vCPUs (AMD EPYC).", "r²SCAN+rVV10 relaxation of a slab, 5 runs (40 to 104 atoms): 58 to 376 s each on 16 vCPUs (AMD EPYC, Intel Xeon).", "r²SCAN+rVV10 levels of a slab (104 atoms): 106 s on 16 vCPUs (AMD EPYC)."]}